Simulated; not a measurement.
{"formula": "C15H18FeLiN", "space_group": "P-1", "property": "Mössbauer parameters", "of": {"nucleus": "57Fe"}, "method": {"name": "r²SCAN+rVV10", "program": "dft", "known_error": "In our tests its isomer shifts missed 37 measured ones by 0.07 mm/s on average, and its splittings were typically a quarter off, but far more in FeSi, FeP and FeSe and where d orbitals are nearly degenerate."}, "notes": ["The parameters are for atoms at rest. Velocities are for the γ ray of 14.41 keV. The splitting has the sign of eQVzz, for the excited level's tabulated quadrupole moment Q of +160 mb (Stone, IAEA, INDC(NDS)-0833, 2021).", "The isomer shift is against α-iron, at room temperature, from the density at the nucleus by a straight line that is fitted to the measured shifts of 37 sites.", "The remaining notes are on the crystal's structure and ground state.", "In a crystal of molecules, the gap in r²SCAN+rVV10 was typically 35 to 45% narrower than by G₀W₀ in our tests."], "structure": {"cell": {"a": 7.289, "b": 9.165, "c": 9.719, "alpha": 95.27, "beta": 109.15, "gamma": 101.38}, "sites": [["Li", "2i", 0.064, 0.1141, 0.464], ["Fe", "2i", 0.3115, 0.2624, 0.7478], ["C", "2i", 0.0198, 0.2491, 0.727], ["C", "2i", 0.0409, 0.2142, 0.1857], ["C", "2i", 0.0371, 0.1037, 0.6708], ["C", "2i", 0.1225, 0.6506, 0.6908], ["C", "2i", 0.1507, 0.3003, 0.8773], ["C", "2i", 0.1875, 0.0675, 0.7944], ["C", "2i", 0.2539, 0.1853, 0.9204], ["C", "2i", 0.2591, 0.924, 0.7851], ["C", "2i", 0.3883, 0.6629, 0.1672], ["C", "2i", 0.3991, 0.9227, 0.6959], ["C", "2i", 0.4129, 0.9471, 0.2505], ["C", "2i", 0.4124, 0.3932, 0.6152], ["C", "2i", 0.4298, 0.2411, 0.5873], ["C", "2i", 0.4506, 0.7957, 0.2767], ["C", "2i", 0.4745, 0.5477, 0.2326], ["N", "2i", 0.0768, 0.7967, 0.7172], ["H", "2i", -0.0161, 0.5626, 0.6555], ["H", "2i", 0.0413, 0.7571, 0.9211], ["H", "2i", 0.0788, 0.6869, 0.3354], ["H", "2i", 0.0781, 0.1071, 0.164], ["H", "2i", 0.1787, 0.3026, 0.2384], ["H", "2i", 0.1695, 0.4058, 0.946], ["H", "2i", 0.1853, 0.6459, 0.6037], ["H", "2i", 0.2267, 0.624, 0.7908], ["H", "2i", 0.2998, 0.6554, 0.0521], ["H", "2i", 0.313, 0.9208, 0.5791], ["H", "2i", 0.3413, 0.9072, 0.8981], ["H", "2i", 0.3101, 0.9722, 0.305], ["H", "2i", 0.3677, 0.1895, 0.0266], ["H", "2i", 0.3318, 0.4531, 0.5344], ["H", "2i", 0.3326, 0.9411, 0.1322], ["H", "2i", 0.3693, 0.1669, 0.481], ["H", "2i", 0.4486, 0.8174, 0.7009], ["H", "2i", 0.46, 0.4368, 0.1756]], "relaxed_in": "r²SCAN+rVV10", "starting_structure": "a measured one from the Crystallography Open Database"}, "values": {"sites": {"Fe": {"isomer_shift_mm_per_s": 0.39, "quadrupole_splitting_mm_per_s": 1.84, "Vzz_1e21_V_per_m2": 10.9, "asymmetry": 0.25, "Vzz_axis": "at 44° to its shortest bond (to C)"}}}, "ground_state": {"method": "r²SCAN+rVV10", "program": "dft", "energy_above_hull_meV_per_atom": 184, "magnetic_order": "none"}, "notes_on_the_results": {"notes": ["By Löwdin's projections, Fe's d orbitals hold 6.89 electrons, and dxy + dx²−y² − (dxz + dyz)/2 − dz² is +0.60, with z along the axis of Vzz. These counts move charge from anions to cations, so they compare only between sites with like neighbours, and to about 0.03 electron. A positive imbalance makes Vzz more positive, but uneven p orbitals, which aren't counted, often outweigh it.", "The remaining notes are on the crystal's structure and ground state.", "Its volume ends 6% smaller than in the measured structure from which it began. The calculation leaves out thermal and zero-point expansion."]}, "run_times": {"this_property": ["r²SCAN+rVV10 single point with electric field gradients (72 atoms, 80 k-points): 22 s on 16 vCPUs (AMD EPYC).", "r²SCAN+rVV10 single point (72 atoms, 80 k-points): 33 s on 16 vCPUs (AMD EPYC).", "Together these used 15 vCPU-minutes."]}}